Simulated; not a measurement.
{"formula": "HfZr2C3", "space_group": "P-3m1", "property": "Bader charges", "method": {"name": "r²SCAN, with Bader's analysis of the density", "program": "our DFT code", "known_error": "In our tests on over 100 crystals, our DFT code's and VASP's mean charges of an element differed by 0.01 e in the median, and by about 0.3 e at most, in perchlorates, where our DFT code's match a calculation with all the electrons."}, "notes": ["A Bader charge is not an oxidation state: in a salt it's usually smaller, and in an alloy it also counts how the atoms share the space.", "Our own script averages the atoms' charges, and gives any maximum of the density on a bond between two like atoms of a non-metal or metalloid to those atoms.", "Electrons between the atoms, as in an electride, count as an atom's unless the density has a maximum there.", "The values leave out spin–orbit coupling."], "structure": {"cell": {"a": 3.315, "c": 8.122}, "sites": [["Hf", "1a", 0, 0, 0], ["Zr", "2d", "1/3", "2/3", 0.3321], ["C", "1b", 0, 0, 0.5], ["C", "2d", "1/3", "2/3", 0.8365]], "relaxed_in": "r²SCAN", "starting_structure": "a calculated one from the Open Quantum Materials Database"}, "values": {"mean_charges_e": {"Hf": 2.06, "Zr": 2.0, "C": -2.02}, "mean_basin_volumes_Å3": {"Hf": 11.3, "Zr": 11.4, "C": 14.4}}, "ground_state": {"method": "r²SCAN", "program": "our DFT code", "energy_above_hull_meV_per_atom": 3, "magnetic_order": "none"}, "run_times": {"this_property": ["Our DFT code, r²SCAN single point with Bader charges (6 atoms, 1,125 k-points): 11 s on 4 vCPUs (AMD EPYC)."]}}